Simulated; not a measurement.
{"formula": "Ti4Nb3Pt2", "space_group": "P-3m1", "property": "Bader charges", "method": {"name": "r²SCAN, with Bader's analysis of the density", "program": "our DFT code", "known_error": "In our tests on over 100 crystals, our DFT code's and VASP's mean charges of an element differed by 0.01 e in the median, and by about 0.3 e at most, in perchlorates, where our DFT code's match a calculation with all the electrons."}, "notes": ["Sites are numbered by element in the order of the structure's list, and are given only where an element's atoms differ by 0.05 e or more.", "A Bader charge is not an oxidation state: in a salt it's usually smaller, and in an alloy it also counts how the atoms share the space.", "Our own script averages the atoms' charges, and gives any maximum of the density on a bond between two like atoms of a non-metal or metalloid to those atoms.", "Electrons between the atoms, as in an electride, count as an atom's unless the density has a maximum there.", "The values leave out spin–orbit coupling."], "values": {"mean_charges_e": {"Ti": 1.22, "Nb": -0.04, "Pt": -2.37}, "charges_of_unlike_sites_e": {"Ti1": 1.19, "Ti2": 1.25, "Nb1": -0.18, "Nb2": 0.03}, "mean_basin_volumes_Å3": {"Ti": 10.5, "Nb": 17.9, "Pt": 25.1}}, "structure": {"cell": {"a": 4.448, "c": 8.499}, "sites": [["Ti", "2c", 0, 0, 0.3258], ["Ti", "2d", "1/3", "2/3", 0.1037], ["Nb", "1a", 0, 0, 0], ["Nb", "2d", "1/3", "2/3", 0.4469], ["Pt", "2d", "1/3", "2/3", 0.7779]], "relaxed_in": "r²SCAN", "starting_structure": "a calculated one from the Alexandria database"}, "ground_state": {"method": "r²SCAN", "program": "our DFT code", "energy_above_hull_meV_per_atom": 49, "magnetic_order": "none"}, "run_times": {"this_property": ["Our DFT code, r²SCAN single point with Bader charges (9 atoms, 726 k-points): 34 s on 4 vCPUs (Intel Xeon)."]}}